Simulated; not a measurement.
{"formula": "ScF3", "space_group": "Pm-3m", "property": "the elastic constants, and the bulk, shear and Young's moduli", "method": {"name": "small strains, starting from the crystal as relaxed in vdW-DF-cx", "program": "VASP 6.6.1", "run_in": "vdW-DF-cx", "as_run": ["VASP strained the relaxed crystal, in vdW-DF-cx."], "in_general": "The cell is strained slightly along each independent direction, its atoms are relaxed, and the elastic constants are read from the stresses, in the ground state's own method and magnetic order. The moduli are Hill's means for a dense polycrystal at 0 K. They say how a perfect crystal gives at first, and nothing of when it yields or breaks. Our DFT code, VASP or ABINIT gives the forces and stresses, and our own scripts fit the constants to them. Outside our DFT code they also relax the atoms, and they correct VASP's stress for its cutoff."}, "notes": ["VASP strained the relaxed crystal, in vdW-DF-cx."], "caution": "Some of these results are doubtful; see the notes after them.", "structure": {"cell": {"a": 4.036}, "sites": [["Sc", "1a", 0, 0, 0], ["F", "3d", 0.5, 0, 0]], "relaxed_in": "vdW-DF-cx", "starting_structure": "a measured one from the Crystallography Open Database"}, "values": {"bulk_modulus_in_GPa": 93, "shear_modulus_in_GPa": 42, "Young's_modulus_in_GPa": 110}, "notes_on_the_results": {"notes": ["Elastic constants in GPa (atoms relaxed under strains of about 1%): C₁₁ = 244, C₁₂ = 17.9, C₄₄ = 18.7.", "A polycrystal, by Hill's mean: bulk modulus 93.3 GPa, shear modulus 42.2 GPa, Young's modulus 110 GPa, Poisson's ratio 0.30. The crystal is so anisotropic that the mean is only a rough guide, since Reuss's and Voigt's bounds put the shear modulus between 28.0 and 56.4 GPa."]}, "run_times": {"this_calculation": ["The learned potential PET-OMat, finite-difference Hessian to precondition DFT's relaxation, 2 runs (4 atoms): 1 s each on 4 vCPUs (Intel Xeon).", "VASP, vdW-DF-cx relaxation in a fixed cell for the elastic constants, 2 runs (4 atoms, 7×7×7 k-mesh, 1 step): 22 to 26 s each on 16 vCPUs.", "Together these used 13 vCPU-minutes."]}}